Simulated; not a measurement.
{"formula": "Rb2NaBP2", "space_group": "C2/m", "property": "electric field gradients and quadrupole couplings", "method": {"name": "r²SCAN+rVV10", "program": "dft", "known_error": "In our tests on 74 crystals, 83 quadrupole couplings of various elements lay typically 10% from the measured ones, and within 25% four times in five, though small ones can be far off."}, "notes": ["The gradients are for atoms at rest. Vzz is the tensor's principal value of largest size. A coupling is the size of eQVzz/h, for the isotope's tabulated quadrupole moment Q (Stone, IAEA, INDC(NDS)-0833, 2021). A site's number counts its element's sites in the structure's order.", "The remaining notes are on the crystal's structure and ground state.", "The gap in r²SCAN+rVV10 is typically 20 to 30% too narrow, by our tests."], "caution": "Some of these results are doubtful; see the notes after them.", "values": {"sites": {"Rb1": {"Vzz_1e21_V_per_m2": -1.09, "asymmetry": 0.69, "isotope": "87Rb", "quadrupole_coupling_size_MHz": 3.51, "highest_NQR_line_MHz": 1.89}, "Rb2": {"Vzz_1e21_V_per_m2": 5.46, "asymmetry": 0.28, "isotope": "87Rb", "quadrupole_coupling_size_MHz": 17.6, "highest_NQR_line_MHz": 8.93}, "Na": {"Vzz_1e21_V_per_m2": 0.6, "asymmetry": 0.56, "isotope": "23Na", "quadrupole_coupling_size_MHz": 1.5, "highest_NQR_line_MHz": 0.789}, "B1": {"Vzz_1e21_V_per_m2": -3.01, "asymmetry": 0.05, "Vzz_axis": "towards a neighbouring P", "isotope": "11B", "quadrupole_coupling_size_MHz": 2.95, "highest_NQR_line_MHz": 1.48}, "B2": {"Vzz_1e21_V_per_m2": -2.97, "asymmetry": 0.1, "Vzz_axis": "towards a neighbouring P", "isotope": "11B", "quadrupole_coupling_size_MHz": 2.91, "highest_NQR_line_MHz": 1.46}, "P1": {"Vzz_1e21_V_per_m2": -1.11, "asymmetry": 0.88}, "P2": {"Vzz_1e21_V_per_m2": -1.51, "asymmetry": 0.49}}}, "structure": {"cell": {"a": 12.44, "b": 5.136, "c": 12.42, "beta": 119.77}, "sites": [["Rb", "4i", 0.0849, 0, 0.404], ["Rb", "4i", 0.3335, 0, 0.8242], ["Na", "4i", 0.3375, 0, 0.1289], ["B", "2a", 0, 0, 0], ["B", "2d", 0, 0.5, 0.5], ["P", "4i", 0.0826, 0, 0.9177], ["P", "4i", 0.3498, 0, 0.3679]], "relaxed_in": "r²SCAN+rVV10", "starting_structure": "a calculated one from the Open Quantum Materials Database"}, "ground_state": {"method": "r²SCAN+rVV10", "program": "dft", "energy_above_hull_meV_per_atom": 0, "magnetic_order": "none"}, "notes_on_the_results": {"notes": ["By Löwdin's projections, B1's p orbital along the axis of Vzz holds 1.00 electrons, and the two across it 0.77 each on average; B2's p orbital along the axis of Vzz holds 1.00 electrons, and the two across it 0.79 each on average. These counts move charge from anions to cations, so they compare only between sites with like neighbours, and to about 0.03 electron. In our tests such counts followed large changes of a gradient, but not always those of about 10%.", "Where the asymmetry is near 1, Vzz's sign and axis say little."]}, "run_times": {"this_property": ["r²SCAN+rVV10 single point with electric field gradients (12 atoms, 128 k-points): 11 s on 16 vCPUs (Intel Xeon).", "r²SCAN+rVV10 single point (12 atoms, 128 k-points): 15 s on 16 vCPUs (Intel Xeon).", "Together these used 6.9 vCPU-minutes."]}}